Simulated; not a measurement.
{"formula": "La2P3N7", "space_group": "C2/c", "property": "Seebeck coefficient against doping and temperature", "of": {"carriers": "holes"}, "method": {"name": "Boltzmann equation at a constant relaxation time, on r²SCAN's bands with spin–orbit coupling", "program": "The DFT code and BoltzTraP2 26.3.1", "known_error": "In our only tests with gaps over 1 eV in r²SCAN, on three oxides and TiCoSb, whose gaps reach 2.2 eV, it fell short of all 14 measured coefficients, typically by a third."}, "notes": ["BoltzTraP2 interpolated the bands from 278 k-points that symmetry leaves distinct, and misses further points near the edges by about 2 meV.", "Each mass is that of one parabolic band with as many holes and the same conductivity or Seebeck coefficient.", "The values without an axis are for grains of all orientations side by side. In so low a symmetry the axes are the conductivity's principal ones, which are found anew at each doping and temperature.", "While one sign of carrier conducts, the coefficient depends on how the relaxation time changes with energy, and not on its length. The second set of values has scattering in proportion to the density of states, which in doped crystals missed measurements by more, nearly always falling short, and sometimes had the wrong sign.", "Doping only moves the Fermi level in the static crystal's bands, which is crude at 10²¹ per cm³. Phonon drag and polarons are left out, and whether the crystal can be so doped or so heated isn't calculated.", "The remaining notes are on the crystal's structure and ground state.", "The gap in r²SCAN is typically 20 to 30% too narrow, by our tests."], "caution": "Some of these results are doubtful; see the notes after them.", "structure": {"cell": {"a": 7.851, "b": 10.39, "c": 7.82, "beta": 111.1}, "sites": [["La", "8f", 0.2264, 0.042, 0.4787], ["P", "4e", 0, 0.7436, 0.25], ["P", "8f", 0.1145, 0.273, 0.1338], ["N", "4e", 0, 0.3445, 0.25], ["N", "8f", 0.0293, 0.3472, 0.9303], ["N", "8f", 0.107, 0.1212, 0.1336], ["N", "8f", 0.177, 0.163, 0.7713]], "relaxed_in": "r²SCAN", "starting_structure": "a guess, made by putting other elements into another crystal's structure, and relaxing or resizing it with learned potentials"}, "values": {"net_doping_per_cm3": [1e+18, 1e+19, 1e+20, 1e+21], "seebeck_coefficient_microvolt_per_K": {"300 K": [684, 487, 301, 138], "600 K": [773, 575, 377, 182], "900 K": [803, 604, 406, 207]}, "seebeck_coefficient_with_scattering_by_density_of_states_microvolt_per_K": {"300 K": [536, 340, 159, 87], "600 K": [691, 494, 301, 142], "900 K": [756, 558, 361, 176]}, "seebeck_coefficient_by_axis_microvolt_per_K": {"best conducting": {"300 K": [729, 531, 338, 148], "600 K": [780, 581, 382, 179], "900 K": [797, 598, 400, 197]}, "second": {"300 K": [628, 432, 248, 118], "600 K": [761, 562, 367, 188], "900 K": [811, 613, 415, 222]}, "third": {"300 K": [650, 453, 270, 124], "600 K": [768, 569, 373, 187], "900 K": [814, 616, 418, 224]}}, "conductivity_over_relaxation_time_1e18_per_ohm_m_s": {"300 K": [0.012, 0.12, 1.1, 9.8], "600 K": [0.0092, 0.092, 0.92, 8.5], "900 K": [0.0078, 0.078, 0.77, 7.3]}, "conductivity_over_relaxation_time_by_axis_1e18_per_ohm_m_s": {"best conducting": {"300 K": [0.018, 0.19, 1.9, 20], "600 K": [0.017, 0.17, 1.7, 17], "900 K": [0.014, 0.14, 1.4, 14]}, "second": {"300 K": [0.011, 0.11, 1.0, 6.0], "600 K": [0.0066, 0.066, 0.64, 5.6], "900 K": [0.0055, 0.055, 0.54, 5.1]}, "third": {"300 K": [0.0059, 0.059, 0.54, 3.8], "600 K": [0.0039, 0.039, 0.38, 3.4], "900 K": [0.0033, 0.033, 0.33, 3.1]}}, "fermi_level_below_the_valence_band_top_eV": {"300 K": [-0.12, -0.07, 0.0, 0.08], "600 K": [-0.33, -0.21, -0.09, 0.04], "900 K": [-0.55, -0.37, -0.19, 0.0]}, "conductivity_mass_in_electron_masses": {"300 K": [2.4, 2.4, 2.5, 2.9], "600 K": [3.0, 3.1, 3.1, 3.3], "900 K": [3.6, 3.6, 3.7, 3.9]}, "seebeck_mass_in_electron_masses": {"300 K": [4.4, 4.4, 4.8, 5.5], "600 K": [4.4, 4.4, 4.4, 4.1], "900 K": [3.7, 3.7, 3.6, 3.4]}, "highest_power_factor_over_relaxation_time_1e10_W_per_m_K2_s": {"300 K": 19, "600 K": 28, "900 K": 31}, "doping_at_that_power_factor_per_cm3": {"300 K": 8e+20, "600 K": 1e+21, "900 K": 1e+21}, "seebeck_coefficient_at_that_power_factor_microvolt_per_K": {"300 K": 155, "600 K": 182, "900 K": 207}, "gap_of_these_bands_eV": 3.16}, "ground_state": {"method": "r²SCAN", "program": "dft", "energy_above_hull_meV_per_atom": 0, "magnetic_order": "none"}, "notes_on_the_results": {"notes": ["The bands have a gap of 3.16 eV, against a gap of 3.16 eV without spin–orbit coupling. r²SCAN puts empty f bands too low and filled ones too high, so these results would be unreliable if the narrow f bands of La lay near a band edge, which this calculation doesn't tell.", "Within 0.3 eV of their top, the valence bands have maxima at the zone-boundary point k = (0, 1, 0) (one valley) and at a point near k = (0, 0.7, 0) (2 valleys, 0.09 eV lower). Here k is in the reciprocal axes of the conventional cell. Valleys with a barrier of under 15 meV between them count as one.", "The highest power factor is sought among the dopings of 10¹⁷ to 10²¹ per cm³ that give the coefficient the carriers' own sign, and leave the Fermi level within 0.5 eV of the gap. At 600 and 900 K it is still rising at one of those limits."]}, "run_times": {"this_property": ["r²SCAN+SOC single point with band energies, 4 runs (24 atoms, 36 k-points): from 13 s (bands at 12 k-points) to 67 s (bands at 131 k-points) on 16 vCPUs (AMD EPYC), summing to 2.9 min.", "BoltzTraP2, band interpolation and Boltzmann transport (24 atoms, 20 bands, 278 irreducible k-points): 6 s on 4 vCPUs (AMD EPYC).", "BoltzTraP2, band interpolation and search for valleys (24 atoms, 20 bands, 278 irreducible k-points): 3 s on 4 vCPUs (AMD EPYC).", "Together these used 47 vCPU-minutes."]}}